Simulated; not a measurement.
{"formula": "Sr2Pt3CuSi4", "space_group": "P-4m2", "property": "Bader charges", "method": {"name": "r²SCAN, with Bader's analysis of the density", "program": "our DFT code", "known_error": "In our tests on over 100 crystals, our DFT code's and VASP's mean charges of an element differed by 0.01 e in the median, and by about 0.3 e at most, in perchlorates, where our DFT code's match a calculation with all the electrons."}, "notes": ["Sites are numbered by element in the order of the structure's list, and are given only where an element's atoms differ by 0.05 e or more.", "A Bader charge is not an oxidation state: in a salt it's usually smaller, and in an alloy it also counts how the atoms share the space.", "Our own script averages the atoms' charges, and gives any maximum of the density on a bond between two like atoms of a non-metal or metalloid to those atoms.", "Electrons between the atoms, as in an electride, count as an atom's unless the density has a maximum there.", "The values leave out spin–orbit coupling."], "values": {"mean_charges_e": {"Sr": 1.39, "Pt": -1.68, "Cu": -0.13, "Si": 0.6}, "charges_of_unlike_sites_e": {"Pt1": -1.41, "Pt2": -1.82, "Si1": 0.89, "Si2": 0.87, "Si3": 0.32}, "mean_basin_volumes_Å3": {"Sr": 16.7, "Pt": 25.2, "Cu": 14.9, "Si": 14.3}}, "structure": {"cell": {"a": 4.278, "c": 9.9}, "sites": [["Sr", "2g", 0, 0.5, 0.2504], ["Pt", "1a", 0, 0, 0], ["Pt", "2g", 0, 0.5, 0.6221], ["Cu", "1b", 0.5, 0.5, 0], ["Si", "1c", 0.5, 0.5, 0.5], ["Si", "1d", 0, 0, 0.5], ["Si", "2g", 0, 0.5, 0.8745]], "relaxed_in": "r²SCAN", "starting_structure": "a calculated one from the Alexandria database"}, "ground_state": {"method": "r²SCAN", "program": "our DFT code", "energy_above_hull_meV_per_atom": 21, "magnetic_order": "none"}, "run_times": {"this_property": ["Our DFT code, r²SCAN single point with Bader charges (10 atoms, 486 k-points): 36 s on 4 vCPUs (AMD EPYC)."]}}